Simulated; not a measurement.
{"formula": "Ba6Sc2Al4O15", "space_group": "P2/c", "property": "point defect", "of": {"defect": "Er on Sc's site"}, "method": {"name": "HSE06 supercell at one k-point, with the atoms held where r²SCAN left them after a search in PBEsol, and corrected for its size, with the 4f electrons of Er held in the core, as many as Er³⁺ has", "program": "VASP 6.6.1, with our DFT code for the band gap and the permittivities, and pydefect 0.10.1 for the correction", "known_error": "This sort of defect wasn't checked systematically, but donors' levels deeper than 0.1 eV were 0.3 eV from measured ones on average, and anion vacancies' 0.5 eV; any level at which the 4f shell of Er gains or loses an electron is missing, and so is any charge that needs one."}, "notes": ["Charges from +2 to −2 were calculated, in a supercell of 108 atoms whose images lie 9.7 Å apart. There, at one mean-value k-point, away from Γ, VASP relaxed 17 defect structures with PBEsol, and then, with r²SCAN, the best at each charge that the defect held. A relaxation stops, often at its first step in the second functional, once it is predicted to gain under 4 meV more in the first or 8 meV in the second, and that gain is counted. One that runs out of steps may have up to 50 meV left. The size correction (after Kumagai and Oba) uses a static permittivity of 15 to 23 by axis.", "An electron that might trap itself beside it wasn't sought.", "The remaining notes are on the crystal's structure and ground state.", "The gap in r²SCAN is typically 20 to 30% too narrow, by our tests."], "caution": "Some of these results are doubtful; see the notes after them.", "structure": {"cell": {"a": 7.756, "b": 5.769, "c": 18.067, "beta": 92.02}, "sites": [["Ba", "2e", 0, 0.2347, 0.25], ["Ba", "2f", 0.5, 0.1926, 0.25], ["Ba", "4g", 0.0276, 0.2475, 0.5884], ["Ba", "4g", 0.4987, 0.2533, 0.5806], ["Sc", "4g", 0.2515, 0.2496, 0.4114], ["Al", "4g", 0.2226, 0.2581, 0.7715], ["Al", "4g", 0.2492, 0.2485, 0.0535], ["O", "2e", 0, 0.7205, 0.25], ["O", "4g", 0.0563, 0.2597, 0.1037], ["O", "4g", 0.2366, 0.0038, 0.4965], ["O", "4g", 0.238, 0.4933, 0.9923], ["O", "4g", 0.2444, 0.023, 0.8347], ["O", "4g", 0.2658, 0.4843, 0.3213], ["O", "4g", 0.3174, 0.1839, 0.6902], ["O", "4g", 0.4674, 0.251, 0.0889]], "relaxed_in": "r²SCAN", "starting_structure": "a guess, made by putting other elements into another crystal's structure, and relaxing or resizing it with learned potentials"}, "values": {"stable_charges": null, "transition_levels": null}, "ground_state": {"method": "r²SCAN", "program": "our DFT code", "energy_above_hull_meV_per_atom": 0, "magnetic_order": "none"}, "notes_on_the_results": {"notes": ["VASP then ran HSE06 on two of the defect's structures and on the perfect cell, with the atoms held. Those are the states that were stable in r²SCAN or might become so, and the hybrid hasn't tested any other charge. The valence-band top is the perfect cell's highest level, moved by r²SCAN's step from its k-point to the true top, and the gap of 5.4 eV is HSE06's by our DFT code.", "Its levels in HSE06 aren't settled, since the study in r²SCAN, with self-interaction taken out, traps a hole on it, and the hybrid binds it less than that study does, and by under 0.6 eV if at all, on a structure from that study.", "Counting from the valence-band top, the study from r²SCAN's energies, in the same gap, has (+1/0) at 0.71 eV. That study's energy at a charge of +1 isn't plain r²SCAN's, whose self-interaction tends to spread a carrier. The trapped hole's energy is taken from its orbital, as calculated in the same structure without that carrier. Not all of that study's levels are settled.", "These further numbers aren't settled. By HSE06's own states, at +1 and 0, (+1/0) lies 0.22 eV above the valence-band top."]}, "run_times": {"this_property": ["Our DFT code, r²SCAN single point (54 atoms, 12 k-points): 7 s on 16 vCPUs (AMD EPYC).", "Our DFT code, HSE06 single point with band energies (54 atoms, 8 k-points, bands at 1 k-point): 4.2 min on 32 vCPUs (Intel Xeon).", "Our DFT code, r²SCAN single point with band energies (54 atoms, 30 k-points, bands at 4 k-points): 17 s on 16 vCPUs (Intel Xeon).", "Our DFT code, r²SCAN DFPT Γ-point phonons, permittivity and Born charges with their ground state (54 atoms, 12 k-points, further k-points of its own for the field's response): 2.6 min on 16 vCPUs (AMD EPYC).", "pydefect, finite-size charge corrections, 21 runs: 2 to 9 s each on 4 vCPUs (AMD EPYC), summing to 74 s.", "Its runs, timed or not, include those on the perfect crystal, and the semilocal search for the defect's structures."]}}